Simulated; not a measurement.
{"formula": "Ba2LaO3", "space_group": "Immm", "property": "relaxed structure and formation energy", "method": {"name": "r²SCAN", "program": "dft", "known_error": "On oxides and halides in our tests, it missed measured formation enthalpies by 0.07 eV per atom and volumes by 1% on average. Its competing phases and elements may have used any of our builds. Put on one zero, their energies agreed within 0.13 meV per atom in nine of ten, but about one magnetic run in fifty ended in another state."}, "notes": ["The hull is built from a list of measured and predicted phases of these elements, in the same method. Most of those were relaxed by a learned potential and then loosely by DFT, which in a few left the potential's cell as it was.", "The states at the Fermi level are averaged over about 0.1 eV.", "A label such as O1 counts that element's sites, in the structure's order.", "The formation energy is relative to bcc Ba, double hcp La and O₂ molecules.", "Our list of phases has no other structure of this formula, so none was compared."], "structure": {"cell": {"a": 3.771, "b": 5.369, "c": 11.597}, "sites": [["Ba", "4i", 0, 0, 0.3318], ["La", "2a", 0, 0, 0], ["O", "2d", 0.5, 0, 0.5], ["O", "4j", 0.5, 0, 0.1399]], "relaxed_in": "r²SCAN", "before_relaxation": {"source": "a calculated one from the Alexandria database", "space_group": "C2/c", "cell": {"a": 12.28, "b": 5.468, "c": 7.592, "beta": 107.96}, "sites": [["Ba", "8f", 0.1679, 0.0005, 0.0838], ["La", "4e", 0, 0.4887, 0.25], ["O", "4e", 0, 0.0334, 0.25], ["O", "8f", 0.1385, 0.4989, 0.5692]]}}, "values": {"formation_energy_eV_per_atom": -2.867, "energy_above_hull_meV_per_atom": 60, "cohesive_energy_eV_per_atom": 5.62, "band_gap_eV": 0.0, "states_at_fermi_level_per_eV_per_atom": 0.27, "unenhanced_sommerfeld_coefficient_mJ_per_K2_per_mol_of_atoms": 0.63, "density_g_per_cm3": 6.53, "volume_Å3_per_atom": 19.56, "magnetic_order": "none", "dimensions_of_bonding": 3, "is_polar": false, "nearest_neighbours_Å": {"La–O": 2.49, "Ba–O": 2.7}, "neighbours": {"Ba": "6 O (2 at 2.70, 2 at 2.71 and 2 at 2.92 Å) [BaO₆ octahedron, angles 81 to 96°]", "La": "6 O (4 at 2.49 and 2 at 2.68 Å) [LaO₆ octahedron, angles 81 to 99°]", "O1": "2 La at 2.68 Å and 4 Ba at 2.71 Å", "O2": "2 La at 2.49 Å and 4 Ba (2 at 2.70 and 2 at 2.92 Å)"}, "shortest_distances_of_other_pairs_Å": {"Ba–Ba": 3.77, "La–La": 3.77, "Ba–La": 3.82}, "lowest_mixture_of_other_formulas": [{"formula": "BaLa2O4", "space_group": "Pnma", "share_of_atoms": 0.583, "formation_energy_eV_per_atom": -3.432, "structure_is_from": "the Materials Project"}, {"formula": "Ba2O", "space_group": "Ibam", "share_of_atoms": 0.25, "formation_energy_eV_per_atom": -1.86, "structure_is_from": "our own calculations"}, {"formula": "BaO", "space_group": "Fm-3m", "share_of_atoms": 0.167, "formation_energy_eV_per_atom": -2.759, "structure_is_from": "the Materials Project"}], "energy_above_that_mixture_meV_per_atom": 60}, "notes_on_the_results": {"notes": ["DFT reaches this structure both by itself and after a learned potential has taken the relaxation's first steps. No distortion of lower symmetry was looked for, except any that an order of spins or orbitals brings, so the crystal may be unstable against one.", "The crystal's relaxation began in space group C2/c with 12 atoms in the primitive cell, and ended within 0.03 Å of the higher symmetry of space group Immm.", "Through its 6 O, Ba shares edges with 7 Ba and 5 La, and corners with 4 Ba (Ba–O–Ba 166 to 180°) and 2 La. Through its 6 O, La shares edges with 10 Ba and 2 La, and corners with 4 Ba and 2 La (La–O–La 180°).", "No lower state came from starting with parallel spins."]}, "run_times": {"relaxation_and_ground_state": ["The learned potential PET-MAD, first guess at the structure, which DFT may not use (12 atoms): 17 s on 4 vCPUs (AMD EPYC).", "r²SCAN single point, 8 runs: from 6 s (6 atoms, 160 k-points, light settings) to 17 s (6 atoms, 960 k-points) on 4 vCPUs (AMD EPYC), summing to 80 s.", "r²SCAN single point, 2 runs (12 atoms, 100 k-points, spin-polarised, light settings): 5 to 9 s each on 16 vCPUs (AMD EPYC).", "r²SCAN relaxation, 5 runs: from 8 s (12 atoms, 72 k-points, 5 steps) to 26 s (12 atoms, 432 k-points, 4 steps) on 16 vCPUs, summing to 74 s.", "r²SCAN relaxation (6 atoms, 320 k-points, 5 steps): 14 s on 4 vCPUs (AMD EPYC).", "r²SCAN single point with band energies (6 atoms, 432 k-points, bands at 307 k-points): 9 s on 16 vCPUs (Intel Xeon).", "Together these used 33 vCPU-minutes."]}}